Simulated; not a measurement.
{"property": "core-level binding energies and their shifts (XPS)", "surface": "bare Si₀.₅Ge₀.₅(100), with buckled dimers (p(2×2))", "species": "ClF3 (chlorine trifluoride), after a reaction on the surface. It is split into Cl (bonded to the surface's Ge) and 3 × F (bonded to the surface's Si). Within the adsorbate 3 Cl–F bonds opened.", "structure_from": "r²SCAN+rVV10 in our DFT code relaxed it, after a search with a learned potential. That search was for the whole adsorbate and met this product on the way, so other products may lie lower, and the barrier to it wasn't calculated. In that functional it lies at -13.90 eV from the clean slab and the free adsorbate.", "series": ["Core levels of the products of the adsorption of fluorinating gases on bare Si₀.₅Ge₀.₅(100), with buckled dimers (p(2×2)), changing the gas", "Core levels of the products of the adsorption of the compounds MF3 on bare Si₀.₅Ge₀.₅(100), with buckled dimers (p(2×2)), changing the central atom M", "Core levels of the products of the adsorption of ClF3 on the bare (100) faces of group IV, changing the crystal", "Core levels of the products of the adsorption of ClF3 on Si₀.₅Ge₀.₅(100), changing how the surface is ended"], "slab": "The slab was cut from the bulk crystal, with 7 atomic layers and an H-capped back. The lowest 2 layers and their H are held. Here its cell has 28 Si, 28 Ge, 16 H, Cl and 3 F in all, on 1.22 nm², which makes 0.82 of the added species per nm². The alloy is one random arrangement, with each layer half Ge and every dimer Si–Ge, whereas Ge gathers at a real face.", "definition": "A binding energy is the energy that takes one electron out of that atom's core shell, with the other electrons relaxed and the nuclei held, as in the main line of an X-ray photoelectron spectrum (XPS). It counts from the clean face's vacuum level, with the substrate's own lines held where they are on the clean face, as spectra are aligned in practice. A measured spectrum counts from the sample's Fermi level, and so lies several eV lower, so it's the distances between the lines here, the substrate's included, that compare with one. A shift is this line less the other, so that a positive one is a higher binding energy. Its initial-state part is the change in the depth of the shell's Kohn–Sham level without a hole, and its final-state part is the rest, which is negative where the hole is better screened. Satellites, multiplets and vibrations are left out.", "method": "Plane-wave PAW DFT in VASP 6.6.1, in r²SCAN, HSE06 and PBEsol, all on that one structure, with a cutoff of 450 eV, real-space projectors, Gaussian smearing of 0.05 eV, a shifted 2×2 mesh, and the Coulomb kernel cut off across the vacuum. The PAW files are Si_GW, Ge_d, H, Cl_GW and F. Each energy is the difference of two self-consistent total energies, with and without the hole (ΔSCF). The hole is spherical and has no spin, and the rest of the core is frozen. The runs have no spin. The electron leaves the slab. Our own classical correction turns the thin slab, with a hole in every cell, into a thick solid with one hole. It treats the hole as a charge in a layered dielectric (after Komsa and Pasquarello, Phys. Rev. Lett. 110, 095505, 2013), whose permittivity is the slab's own answer to a field in r²SCAN. With a hole the bands' fillings are held, with few or no empty bands, so VASP's warnings of too few bands and of their order are expected. The energy is minimised until a step gains under 3 meV, or for at most 16 steps (twice, if those still gain over 30), in PBEsol from the ground state's orbitals, and then in each other functional from the last one's. That aims at the state which grows out of the ground state, though where the hole pulls an empty level down, electrons can drift into it. Ge's 3d shell is in the valence, so a hole in its 3p shell stands in for one in 3d. HSE06 took one point of that mesh, plus r²SCAN's change from there to the whole mesh. Charges are Bader's, from critic2, and count the hole's own. They're only a rough guide to a shift, since a hole makes its atom's basin swell, and the border between two atoms of one element moves easily. So a species' gain of Bader electrons overstates what the hole draws from the slab, most of all where its atom is bonded to the surface. A bond here is a distance within about 0.4 Å of the sum of two covalent radii.", "scale": "The calculation gives only differences, so each functional is made to match one measured line of each element, which no shift depends on: Cl 2p3/2 at 207.39 eV in HCl gas (as given by Beach, 1985); F 1s at 694.31 eV in HF gas (as given by Beach, 1985); Si 2p3/2 at 107.1 eV in SiH4 gas (our estimate from the 107.3 eV that Ozaki et al., 2016 give for Si 2p, which we take for the doublet's centre); Ge 3d5/2 at 36.85 eV in GeH4 gas (our estimate from the unresolved doublet's 36.9 eV in Perry and Jolly, 1973, on a later calibration).", "known_errors": "Our lab check was on bare and ended faces of Si, Ge, diamond and SiC, small organic molecules on Si and Ge, and bare III–V faces. r²SCAN missed 31 measured shifts between two lines of one element in one sample by 0.12 eV on average, or 25% of their mean size (HSE06 by 0.12 eV and PBEsol by 0.14 eV), and by 0.6 at most, and had the right sign in 24 of the 25 of 0.2 eV or more. It missed 6 distances between lines of unlike elements by 0.17 eV on average, or 0.06% (HSE06 by 0.16 eV and PBEsol by 0.24 eV), and by 0.3 at most. In a change of those from one species or surface to another it missed by 0.23 eV, or 25% of the changes' mean size. That met our own marks. On the molecules by which we chose the PAW files, r²SCAN's shifts differed on average from those of all-electron PySCF, whose whole core relaxes, by 0.09 eV for Cl (3%; 7 molecules; 0.03 eV in the final-state part alone), 0.03 eV for F (3%; 8 molecules; 0.01 eV in the final-state part alone), 0.18 eV for Si (7%; 6 molecules; 0.11 eV in the final-state part alone) and 0.04 eV for Ge (1%; 5 molecules; 0.10 eV in the final-state part alone). In tests on a few insulators and semiconductors, a line moved by 0.03 eV on average and 0.16 at most with the holes twice as far apart, at the same coverage (21 holes, in PBEsol); by 0.03 eV on average and 0.10 at most with a thicker slab (9 holes, in PBEsol); by 0.01 eV on average and 0.08 at most with a finer k-mesh (15 holes, in PBEsol); by 0.03 eV on average and 0.13 at most with a cutoff of 600 eV and exact projectors (9 holes, in r²SCAN). Between our thin slabs of one compound, the distance of the substrate's own lines from each other varies by up to about 0.4 eV (0.7 in SrTiO₃). No shift of a surface species from a free molecule was checked against measurements, and such a one also has the error of the face's vacuum level. The lines are for this coverage, and include the field of the species in the other cells. In three PBEsol tests outside metals, a quarter of the coverage moved a line by 0.14 to 0.37 eV, or 14 to 27% of the species' change to the vacuum level. A line also depends on its structure: bonds 0.02 Å shorter moved one molecule's Hf 4f by 0.22 eV.", "substrate": {"about": "Its own lines are of a hole on one atom near the clean slab's middle, which is only 4 Å under its outermost atoms, moved by their initial-state shifts to the mean of that element's atoms there.", "binding_energy_eV": {"Si 2p3/2": {"r²SCAN": 104.21, "HSE06": 104.23, "PBEsol": 104.29}, "Ge 3d5/2": {"r²SCAN": 33.92, "HSE06": 33.94, "PBEsol": 33.93}}, "standard_deviation_of_those_atoms'_levels_in_r²SCAN_eV": {"Si": 0.13, "Ge": 0.08}, "electronic_permittivity_in_the_slab's_middle_in_r²SCAN": 14.1, "change_of_the_vacuum_level_from_the_clean_face's_in_r²SCAN_eV": 0.76}, "lines": [{"line": "Cl 2p3/2", "atom": "Cl1", "which_is": "Cl, bonded to Ge of the surface", "atoms_like_it_with_itself": 1, "bond_lengths_ang": {"surface Ge": [2.17]}, "height_over_the_clean_face's_outermost_heavy_atom_ang": 1.6, "binding_energy_eV": {"r²SCAN": 203.24, "HSE06": 203.19, "PBEsol": 203.21}, "shifts": [{"from": "free ClF3's Cl bonded to 3 F", "eV": {"r²SCAN": -9.55, "HSE06": -9.93, "PBEsol": -9.37}, "initial-state_part_in_r²SCAN_eV": -6.6, "final-state_part_in_r²SCAN_eV": -2.95}], "in_r²SCAN": {"bader_charge_without_and_with_the_hole_e": [-0.53, 0.1], "species'_gain_of_bader_electrons_with_the_hole": 0.36, "correction_for_the_hole's_images_already_included_eV": 2.53}}, {"line": "F 1s", "atom": "F2", "which_is": "F, bonded to Si of the surface", "atoms_like_it_with_itself": 1, "bond_lengths_ang": {"surface Si": [1.61]}, "height_over_the_clean_face's_outermost_heavy_atom_ang": 1.0, "binding_energy_eV": {"r²SCAN": 689.88, "HSE06": 689.72, "PBEsol": 689.83}, "shifts": [{"from": "free ClF3's F bonded to Cl (the mean of 3 such atoms, at 693.16 eV in r²SCAN, which lie from 692.35 to 694.77)", "eV": {"r²SCAN": -3.28, "HSE06": -3.39, "PBEsol": -3.34}, "initial-state_part_in_r²SCAN_eV": -1.74, "final-state_part_in_r²SCAN_eV": -1.54}], "in_r²SCAN": {"bader_charge_without_and_with_the_hole_e": [-0.86, -0.06], "species'_gain_of_bader_electrons_with_the_hole": 0.16, "correction_for_the_hole's_images_already_included_eV": 2.42}}, {"line": "F 1s", "atom": "F3", "which_is": "F, bonded to Si of the surface", "atoms_like_it_with_itself": 2, "bond_lengths_ang": {"surface Si": [1.6]}, "height_over_the_clean_face's_outermost_heavy_atom_ang": 1.0, "binding_energy_eV": {"r²SCAN": 690.34, "HSE06": 690.19, "PBEsol": 690.26}, "shifts": [{"from": "free ClF3's F bonded to Cl (the mean of 3 such atoms, at 693.16 eV in r²SCAN, which lie from 692.35 to 694.77)", "eV": {"r²SCAN": -2.82, "HSE06": -2.92, "PBEsol": -2.91}, "initial-state_part_in_r²SCAN_eV": -1.29, "final-state_part_in_r²SCAN_eV": -1.53}], "in_r²SCAN": {"bader_charge_without_and_with_the_hole_e": [-0.85, -0.05], "species'_gain_of_bader_electrons_with_the_hole": 0.15, "range_of_the_like_atoms'_initial-state_shifts_from_this_one_eV": [0.0, 0.15], "correction_for_the_hole's_images_already_included_eV": 2.44}}, {"line": "Si 2p3/2", "atom": "Si4", "which_is": "surface Si bonded to Si and 2 Ge, and to F of the species", "atoms_like_it_with_itself": 2, "bond_lengths_ang": {"Si": [2.35], "Ge": [2.4, 2.45], "species F": [1.6]}, "height_over_the_clean_face's_outermost_heavy_atom_ang": -0.5, "binding_energy_eV": {"r²SCAN": 105.28, "HSE06": 105.31, "PBEsol": 105.25}, "shifts": [{"from": "the substrate's own line", "eV": {"r²SCAN": 1.07, "HSE06": 1.09, "PBEsol": 0.96}, "initial-state_part_in_r²SCAN_eV": 0.7, "final-state_part_in_r²SCAN_eV": 0.37}], "in_r²SCAN": {"bader_charge_without_and_with_the_hole_e": [0.96, 0.21], "range_of_the_like_atoms'_initial-state_shifts_from_this_one_eV": [0.0, 0.17], "correction_for_the_hole's_images_already_included_eV": 2.22}}, {"line": "Ge 3d5/2", "atom": "Ge5", "which_is": "surface Ge bonded to 2 Si and Ge, and to Cl of the species", "atoms_like_it_with_itself": 1, "bond_lengths_ang": {"Si": [2.41, 2.45], "Ge": [2.44], "species Cl": [2.17]}, "height_over_the_clean_face's_outermost_heavy_atom_ang": -0.5, "binding_energy_eV": {"r²SCAN": 34.49, "HSE06": 34.54, "PBEsol": 34.45}, "shifts": [{"from": "the substrate's own line", "eV": {"r²SCAN": 0.57, "HSE06": 0.61, "PBEsol": 0.53}, "initial-state_part_in_r²SCAN_eV": 0.35, "final-state_part_in_r²SCAN_eV": 0.22}], "in_r²SCAN": {"bader_charge_without_and_with_the_hole_e": [0.29, -0.15], "correction_for_the_hole's_images_already_included_eV": 2.26}}, {"line": "Si 2p3/2", "atom": "Si6", "which_is": "surface Si bonded to 2 Si and Ge, and to F of the species", "atoms_like_it_with_itself": 1, "bond_lengths_ang": {"Si": [2.37, 2.37], "Ge": [2.53], "species F": [1.61]}, "height_over_the_clean_face's_outermost_heavy_atom_ang": -0.4, "binding_energy_eV": {"r²SCAN": 104.8, "HSE06": 104.81, "PBEsol": 104.84}, "shifts": [{"from": "the substrate's own line", "eV": {"r²SCAN": 0.59, "HSE06": 0.58, "PBEsol": 0.54}, "initial-state_part_in_r²SCAN_eV": 0.24, "final-state_part_in_r²SCAN_eV": 0.35}], "in_r²SCAN": {"bader_charge_without_and_with_the_hole_e": [0.87, -0.04], "correction_for_the_hole's_images_already_included_eV": 2.21}}], "agreement_of_the_functionals": {"shifts_whose_sign_they_agree_on": 6, "shifts_whose_sign_they_disagree_on": 0, "their_mean_span": "0.17 eV, or 6% of the shifts' mean size"}, "clean_face's_top_atoms'_binding_energies_in_r²SCAN_eV": ["Ge bonded to Si and 2 Ge, 0.0 Å deep: 33.40", "Si bonded to 3 Ge, 0.9 Å deep: 104.36", "Ge bonded to 2 Si and Ge, 0.0 Å deep: 33.38", "Ge bonded to 3 Si, 0.1 Å deep: 33.32", "Si bonded to Si and 2 Ge, 0.9 Å deep: 104.31", "Si bonded to 2 Si and Ge, 0.9 Å deep: 104.28", "Ge bonded to Si and 3 Ge, 1.5 Å deep: 33.81", "Si bonded to Si and 3 Ge, 1.6 Å deep: 104.17"], "structure": {"about": "In Å, with z along the outward normal. The atoms with lines are numbered, and the rest of the species and the slab's nearest atoms follow.", "cell_ang": [[11.067, 0.0, 0.0], [0.0, 11.067, 0.0], [0.0, 0.0, 22.0]], "atoms": ["Cl1 0.00 0.00 0.00", "F2 -2.62 -2.64 -0.59", "F3 2.70 -2.57 -0.55", "Si4 2.29 -2.22 -2.05", "Ge5 0.56 -0.48 -2.05", "Si6 -2.15 -3.20 -2.03", "F 3.08 2.80 -0.53", "Si 3.32 2.55 -2.10", "Si 1.33 -4.00 -3.23", "Si -4.00 -4.17 -3.14", "Si -1.27 -1.40 -3.30", "Ge 4.17 -1.30 -3.23", "Ge 1.49 1.47 -3.19", "Ge -0.30 -4.86 -1.58", "Ge 5.02 0.79 -2.39", "Si 4.35 4.31 -3.25", "Si 0.09 -2.69 -4.73", "Ge -2.72 -5.39 -4.72"]}, "run_times": ["the ground state of a slab in VASP, in PBEsol and then r²SCAN, with its answer to a field (76 atoms): 524 s on 16 vCPUs (AMD EPYC).", "the ground state of a slab in VASP, in PBEsol and then r²SCAN and then HSE06 (76 atoms): 1,651 s on 16 vCPUs (AMD EPYC).", "a core hole of a slab in VASP, in PBEsol and then r²SCAN, 6 runs (76 atoms): 385 to 536 s each on 16 vCPUs (AMD EPYC, Intel Xeon).", "a core hole of a slab in VASP, in PBEsol and then r²SCAN and then HSE06, 6 runs (76 atoms): 644 to 1,035 s each on 16 vCPUs (AMD EPYC, Intel Xeon)."]}